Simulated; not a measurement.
{"formula": "C14H15NO2", "space_group": "Aea2", "property": "Bader charges", "method": {"name": "r²SCAN+rVV10, with Bader's analysis of the density", "program": "our DFT code", "known_error": "In our tests on over 100 crystals, our DFT code's and VASP's mean charges of an element differed by 0.01 e in the median, and by about 0.3 e at most, in perchlorates, where our DFT code's match a calculation with all the electrons."}, "notes": ["Sites are numbered by element in the order of the structure's list, and are given only where an element's atoms differ by 0.05 e or more.", "A Bader charge is not an oxidation state: in a salt it's usually smaller, and in an alloy it also counts how the atoms share the space.", "Our own script averages the atoms' charges, and gives any maximum of the density on a bond between two like atoms of a non-metal or metalloid to those atoms.", "The remaining notes are on the crystal's structure and ground state.", "In a crystal of molecules, the gap in r²SCAN+rVV10 was typically 35 to 45% narrower than by G₀W₀ in our tests."], "values": {"mean_charges_e": {"C": 0.17, "H": 0.08, "O": -1.17, "N": -1.31}, "charges_of_unlike_sites_e": {"C1": 0.49, "C2": 0.4, "C3": -0.04, "C4": -0.03, "C5": 0.45, "C6": -0.03, "C7": -0.03, "H1": 0.42, "H2": 0.03, "H3": 0.07, "H4": 0.05, "H5": 0.07, "H6": 0.07, "H7": 0.07, "H8": 0.04}, "mean_basin_volumes_Å3": {"C": 10.1, "H": 6.4, "O": 14.3, "N": 13.4}}, "structure": {"cell": {"a": 7.049, "b": 26.672, "c": 6.025}, "sites": [["C", "8b", 0.0026, 0.1436, 0], ["C", "8b", 0.0055, 0.0469, 0.1832], ["C", "8b", 0.0792, 0.444, 0.4774], ["C", "8b", 0.0817, 0.3961, 0.3861], ["C", "8b", 0.0931, 0.2968, 0.2286], ["C", "8b", 0.0888, 0.1347, 0.2048], ["C", "8b", 0.0902, 0.087, 0.2953], ["H", "4a", 0, 0, 0.4532], ["H", "8b", 0.0428, 0.3192, 0.0882], ["H", "8b", 0.0688, 0.2574, 0.1943], ["H", "8b", 0.1488, 0.4744, 0.3894], ["H", "8b", 0.1511, 0.3904, 0.2278], ["H", "8b", 0.1579, 0.1656, 0.2897], ["H", "8b", 0.158, 0.0807, 0.4546], ["H", "8b", 0.2446, 0.3039, 0.2523], ["O", "8b", 0.0107, 0.1918, 0.9248], ["N", "4a", 0, 0, 0.2859]], "relaxed_in": "r²SCAN+rVV10", "starting_structure": "a measured one from the Crystallography Open Database"}, "ground_state": {"method": "r²SCAN+rVV10", "program": "our DFT code", "energy_above_hull_meV_per_atom": 200, "magnetic_order": "none"}, "notes_on_the_results": {"notes": ["The remaining notes are on the crystal's structure and ground state.", "Its volume ends 7% smaller than in the measured structure from which it began. The calculation leaves out thermal and zero-point expansion."]}, "run_times": {"this_property": ["Our DFT code, r²SCAN+rVV10 single point with Bader charges (64 atoms, 72 k-points): 86 s on 16 vCPUs (Intel Xeon)."]}}